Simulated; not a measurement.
{"formula": "Y4Mg3Ni", "space_group": "P4/mmm", "property": "Bader charges", "method": {"name": "r²SCAN, with Bader's analysis of the density", "program": "our DFT code", "known_error": "In our tests on over 100 crystals, our DFT code's and VASP's mean charges of an element differed by 0.01 e in the median, and by about 0.3 e at most, in perchlorates, where our DFT code's match a calculation with all the electrons."}, "notes": ["Sites are numbered by element in the order of the structure's list, and are given only where an element's atoms differ by 0.05 e or more.", "A Bader charge is not an oxidation state: in a salt it's usually smaller, and in an alloy it also counts how the atoms share the space.", "Our own script averages the atoms' charges, and gives any maximum of the density on a bond between two like atoms of a non-metal or metalloid to those atoms.", "Electrons between the atoms, as in an electride, count as an atom's unless the density has a maximum there."], "caution": "The crystal's structure or ground state is in some doubt; see the notes after the results.", "structure": {"cell": {"a": 3.565, "c": 15.973}, "sites": [["Y", "2g", 0, 0, 0.1319], ["Y", "2g", 0, 0, 0.4009], ["Mg", "1c", 0.5, 0.5, 0], ["Mg", "2h", 0.5, 0.5, 0.2635], ["Ni", "1d", 0.5, 0.5, 0.5]], "relaxed_in": "r²SCAN", "starting_structure": "a calculated one from the Alexandria database"}, "values": {"mean_charges_e": {"Y": 1.1, "Mg": -0.77, "Ni": -2.09}, "charges_of_unlike_sites_e": {"Y1": 0.91, "Y2": 1.29, "Mg1": -0.85, "Mg2": -0.73}, "mean_basin_volumes_Å3": {"Y": 21.7, "Mg": 29.0, "Ni": 29.3}}, "ground_state": {"method": "r²SCAN", "program": "our DFT code", "energy_above_hull_meV_per_atom": 37, "magnetic_order": "ferromagnetic", "kind_of_order_is_decided_in_this_method": false}, "notes_on_the_results": {"notes": ["The remaining notes are on the crystal's structure and ground state.", "The magnetic order is undecided, since the lowest states are too close to rank with confidence. DFT often gives a metal weak moments that the real one lacks, so this one's may not be real."]}, "run_times": {"this_property": ["Our DFT code, r²SCAN single point with Bader charges (8 atoms, 484 k-points, spin-polarised): 3.2 min on 4 vCPUs (Intel Xeon)."]}}